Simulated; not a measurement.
{"formula": "Ti6Ni5Pd", "space_group": "C2/m", "property": "orbital make-up of the electronic states", "method": {"name": "r²SCAN, with Löwdin's projections of the states", "program": "our DFT code", "known_error": "In our tests on 61 crystals, our DFT code and VASP agreed within 0.05 eV on a centre and 1 point on a share nine times in ten, but another choice of orbitals often changes a share by 10 to 60% of itself, and typically moves a centre by 0.1 eV, or by 0.3 for an early metal's d and 0.7 for a metal's p."}, "notes": ["Our DFT code projects the states on free atoms' orbitals, made orthogonal by Löwdin's method, and our own script averages over energy, so counts and shares are approximate.", "A shell's centre is the mean energy of the middle 80% of its filled states, over all its element's atoms, and its marks are the means around their 10% and 90% points. Its count includes its share of the bonds, so a formally empty shell has one too.", "Energies are from the Fermi level, and states are counted down to −12 eV, or −17 for Ti 3d. A shell may have gaps between its marks, so its centre is a mean and needn't be a level. Weight in a distant band can pull a mark far out, and the centre too.", "Densities of states are of both spins, and are converged to about 5%, except beside narrow peaks and in dips. Those at the Fermi level are averaged over about 0.1 eV, so beside a steep edge they take in its tail.", "The rest of the states lies in shells that aren't named, such as most elements' outer s, or in no orbital, as between the atoms. Most metals' empty p shells aren't projected on, so their neighbours' counts and shares take in part of that weight."], "caution": "The crystal's structure or ground state is in some doubt; see the notes after the results.", "values": {"filled_shells": {"Ti 3d": {"electrons_per_atom": 2.9, "centre_eV": -2.13, "lower_mark_eV": -4.3, "upper_mark_eV": -0.3}, "Ni 3d": {"electrons_per_atom": 8.8, "centre_eV": -2.47, "lower_mark_eV": -3.6, "upper_mark_eV": -1.3}, "Pd 4d": {"electrons_per_atom": 9.2, "centre_eV": -4.28, "lower_mark_eV": -5.1, "upper_mark_eV": -2.3}}, "states_at_the_fermi_level_per_eV_per_atom": 0.71, "mean_states_per_eV_per_atom_in_ranges_from_the_fermi_level": {"−1.5 to 0 eV": 0.8, "−0.3 to 0 eV": 0.82, "0 to 0.3 eV": 0.95, "0 to 1.5 eV": 1.18}, "shares_at_the_fermi_level_percent": {"Ti 3d": 59, "Ni 3d": 25, "Pd 4d": 3, "the rest": 14}, "states_at_the_fermi_level_per_eV_per_atom_of_its_element": {"Ti 3d": 0.84, "Ni 3d": 0.42, "Pd 4d": 0.22}}, "structure": {"cell": {"a": 13.328, "b": 5.867, "c": 4.471, "beta": 109.36}, "sites": [["Ti", "4g", 0, 0.2436, 0], ["Ti", "8j", 0.1779, 0.2464, 0.7176], ["Ni", "2c", 0, 0, 0.5], ["Ni", "4i", 0.1579, 0, 0.2406], ["Ni", "4i", 0.3392, 0, 0.7586], ["Pd", "2d", 0, 0.5, 0.5]], "relaxed_in": "r²SCAN", "starting_structure": "a calculated one from the Alexandria database"}, "ground_state": {"method": "r²SCAN", "program": "our DFT code", "energy_above_hull_meV_per_atom": 50, "magnetic_order": "antiferromagnetic", "kind_of_order_is_decided_in_this_method": false}, "notes_on_the_results": {"notes": ["Within 1.5 eV of the Fermi level the density of states, per eV and atom and averaged over about 0.1 eV, is highest (1.39) at +0.55 eV. Within 1.5 eV of the Fermi level it is lowest (0.58) at −1.35 eV.", "The remaining notes are on the crystal's structure and ground state.", "The crystal's relaxation began in space group Immm with 12 atoms in the primitive cell, and didn't keep that symmetry.", "The magnetic order is undecided, since the lowest states are too close to rank with confidence. DFT often gives a metal weak moments that the real one lacks, so this one's may not be real."]}, "run_times": {"this_property": ["Our DFT code, r²SCAN single point with density of states (24 atoms, 245 k-points, 1,352-point k-mesh for the density of states, spin-polarised): 13 min on 16 vCPUs (Intel Xeon)."]}}